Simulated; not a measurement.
{"formula": "Ti8CoGa2", "space_group": "Immm", "property": "relaxed structure and formation energy", "method": {"name": "r²SCAN", "program": "dft", "known_error": "On magnetic metals in our tests, it missed measured formation enthalpies by 0.08 eV per atom and volumes by 2% on average. Its competing phases and elements may have used any of our builds. Put on one zero, their energies agreed within 0.13 meV per atom in nine of ten, but about one magnetic run in fifty ended in another state."}, "notes": ["A learned potential took the relaxation's first steps, and DFT finished it. No distortion of lower symmetry was looked for, except any that an order of spins or orbitals brings, so the crystal may be unstable against one.", "The hull is built from a list of measured and predicted phases of these elements, in the same method. Most of those were relaxed by a learned potential and then loosely by DFT, which in a few left the potential's cell as it was.", "In our tests the cohesive energies of 22 transition metals missed by 0.4 eV per atom on average, and a compound carries its elements' errors in proportion.", "The states at the Fermi level are averaged over about 0.1 eV.", "A label such as Ti1 counts that element's sites, in the structure's order.", "The formation energy is relative to ω-Ti (lower in r²SCAN than its usual form), ferromagnetic fcc Co (lower in r²SCAN than its usual form) and α-Ga.", "Our list of phases has no other structure of this formula, so none was compared.", "r²SCAN puts the magnetic metals Cr, Fe and Co too low in energy beside many of their compounds, so one that has been made can seem unstable, most of all where that element is among its competing phases. In our tests, the formation energies of CoSb, Co₂P, Zr₂Co, HfCo₂, FeGe, FeSi and Cr₃Si lay about 0.1 to 0.2 eV per atom above measured ones, but those of Pt's alloys with Cr or Fe (CrPt₃, FePt, FePt₃ and Fe₃Pt) lay about as far below.", "r²SCAN can give a metal moments that are too large, or that the real one lacks, and can choose the wrong order."], "structure": {"cell": {"a": 4.525, "b": 6.031, "c": 13.023}, "sites": [["Ti", "4g", 0, 0.2667, 0], ["Ti", "4i", 0, 0, 0.178], ["Ti", "8l", 0, 0.2338, 0.3681], ["Co", "2b", 0, 0.5, 0.5], ["Ga", "4j", 0.5, 0, 0.3123]], "relaxed_in": "r²SCAN", "before_relaxation": {"source": "a calculated one from the Alexandria database", "space_group": "Immm", "cell": {"a": 4.501, "b": 6.046, "c": 12.999}, "sites": [["Ti", "4g", 0, 0.2641, 0], ["Ti", "4i", 0, 0, 0.1778], ["Ti", "8l", 0, 0.232, 0.3664], ["Co", "2b", 0, 0.5, 0.5], ["Ga", "4j", 0.5, 0, 0.3116]]}}, "values": {"formation_energy_eV_per_atom": -0.247, "energy_above_hull_meV_per_atom": 79, "cohesive_energy_eV_per_atom": 4.6, "band_gap_eV": 0.0, "states_at_fermi_level_per_eV_per_atom": 0.59, "unenhanced_sommerfeld_coefficient_mJ_per_K2_per_mol_of_atoms": 1.4, "density_g_per_cm3": 5.43, "volume_Å3_per_atom": 16.16, "magnetic_order": "antiferromagnetic", "kind_of_order_is_decided_in_this_method": true, "net_moment_μB_per_formula_unit": 0.0, "dimensions_of_bonding": 3, "is_polar": false, "nearest_neighbours_Å": {"Ti–Co": 2.35, "Ti–Ga": 2.76, "Ti–Ti": 2.81}, "neighbours": {"Ti1": "2 Co at 2.78 Å, 8 Ti (7 at 2.81 to 2.84 and 1 at 3.22 Å) and 2 Ga at 2.82 Å", "Ti2": "8 Ti (2 at 2.82, 4 at 2.84 and 2 at 2.85 Å) and 4 Ga (2 at 2.86 and 2 at 3.02 Å)", "Ti3": "1 Co at 2.35 Å, 3 Ga (2 at 2.76 and 1 at 2.85 Å) and 8 Ti (6 at 2.82 to 2.85 and 2 at 3.21 to 3.44 Å)", "Co": "8 Ti (4 at 2.35 and 4 at 2.78 Å) [distorted cube]", "Ga": "12 Ti at 2.76 to 3.02 Å [anticuboctahedron]"}, "lowest_mixture_of_other_formulas": [{"formula": "Ti3Ga", "space_group": "P6_3/mmc", "share_of_atoms": 0.727, "formation_energy_eV_per_atom": -0.346, "structure_is_from": "the Materials Project"}, {"formula": "TiCo", "space_group": "Pm-3m", "share_of_atoms": 0.182, "formation_energy_eV_per_atom": -0.408, "structure_is_from": "the Materials Project"}, {"formula": "Ti", "share_of_atoms": 0.091}], "energy_above_that_mixture_meV_per_atom": 79}, "run_times": {"relaxation_and_ground_state": ["The learned potential PET-OMat, first guess at the structure, which DFT may not use (11 atoms): 8 s on 4 vCPUs (Intel Xeon).", "r²SCAN single point, 2 runs (11 atoms, 48 k-points, spin-polarised): 77 s to 1.7 min each on 4 vCPUs (Intel Xeon).", "r²SCAN single point (22 atoms, 120 k-points, spin-polarised, light settings): 74 s on 16 vCPUs (AMD EPYC).", "r²SCAN relaxation, 4 runs (spin-polarised): from 21 s (11 atoms, 240 k-points, 6 steps) to 2.1 min (22 atoms, 120 k-points, 5 steps) on 16 vCPUs, summing to 5.0 min.", "r²SCAN single point, 8 runs (11 atoms, light settings): from 9 s (200 k-points) to 2.3 min (200 k-points, spin-polarised) on 4 vCPUs, summing to 5.5 min.", "r²SCAN single point, 16 runs (spin-polarised): from 14 s to 86 s (both of those: 22 atoms, 100 k-points, light settings) on 16 vCPUs, summing to 10 min.", "r²SCAN single point with band energies (22 atoms, 252 k-points, bands at 147 k-points, spin-polarised): 56 s on 16 vCPUs (AMD EPYC).", "Together these used 5.2 vCPU-hours."]}}